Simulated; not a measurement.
{"formula": "C10H8N2O2S", "space_group": "P-1", "property": "refractive index and optical absorption", "method": {"name": "r²SCAN+rVV10 by independent particles, moved to HSE06's gap, without excitons, local fields, phonons or spin–orbit coupling", "program": "dft", "known_error": "In our tests on three crystals of molecules or rare-gas atoms the refractive index was 6 to 9% too high, partly because their relaxed cells are denser than the measured ones."}, "notes": ["Local fields, which are strong in a molecule or a molecular ion, would lower the index most along its bonds, and can halve the birefringence, though they hardly changed a carbonate's.", "The onsets rest on HSE06's gap, which is too narrow in such crystals, and leave out excitons, which lower a real edge and so take back much of that error, or reverse it. In our two tests, that gap lay 0.3 and 0.4 eV above the measured edge of absorption.", "Coordinates of k are in the reciprocal axes of the conventional cell.", "The remaining notes are on the crystal's structure and ground state.", "In a crystal of molecules, the gap in r²SCAN+rVV10 was typically 35 to 45% narrower than by G₀W₀ in our tests."], "caution": "The crystal's structure or ground state is in some doubt; see the notes after the results.", "values": {"refractive_index_at_long_wavelengths": 1.87, "electronic_permittivity": 3.49, "refractive_index_at_589_nm": 1.94, "refractive_index_at_589_nm_by_polarisation": {"at 45° from a": 1.62, "at 36° from c": 1.92, "at 46° from a": 2.22}, "birefringence_at_long_wavelengths": 0.515, "birefringence_at_589_nm": 0.603, "abbe_number": 17, "onset_of_direct_absorption_at_1_per_μm_eV": 3.78, "onset_above_band_gap_eV": 0.12, "onset_of_direct_absorption_at_10_per_μm_eV": 3.99, "direct_absorption_at_589_nm_per_μm": 0, "efficiency_of_an_ideal_solar_cell_0.5_μm_thick_by_direct_absorption_percent": 0.3}, "structure": {"cell": {"a": 4.902, "b": 6.329, "c": 15.121, "alpha": 97.62, "beta": 97.04, "gamma": 90.81}, "sites": [["C", "2i", 0.1012, 0.4787, 0.359], ["C", "2i", 0.0875, 0.2842, 0.3929], ["C", "2i", 0.1214, 0.8615, 0.6464], ["C", "2i", 0.0889, 0.4746, 0.7112], ["C", "2i", 0.2911, 0.2332, 0.4687], ["C", "2i", 0.3391, 1.0347, 0.1545], ["C", "2i", 0.3118, 0.8169, 0.7175], ["C", "2i", 0.297, 0.6212, 0.7509], ["C", "2i", 0.4994, 0.4325, 0.1742], ["C", "2i", 0.4734, 1.0185, 0.245], ["H", "2i", 0.1389, 0.015, 0.6228], ["H", "2i", 0.2646, 0.5952, 0.3864], ["H", "2i", 0.073, 0.3218, 0.7352], ["H", "2i", 0.2985, 0.4687, 0.1959], ["H", "2i", 0.2457, 0.3161, 0.5333], ["H", "2i", 0.2885, 0.0624, 0.4725], ["H", "2i", 0.5725, 0.5671, 0.1445], ["H", "2i", 0.4993, 0.2825, 0.4599], ["O", "2i", 0.2938, 0.8377, 0.9471], ["O", "2i", 0.4127, 0.8735, 0.2865], ["N", "2i", 0.0147, 0.2407, 0.8986], ["N", "2i", 0.1482, 0.8885, 0.1224], ["S", "2i", 0.4321, 0.2173, 0.0815]], "relaxed_in": "r²SCAN+rVV10", "starting_structure": "a measured one from the Crystallography Open Database"}, "ground_state": {"method": "r²SCAN+rVV10", "program": "dft", "energy_above_hull_meV_per_atom": 334, "magnetic_order": "none"}, "notes_on_the_results": {"notes": ["Every transition is moved up by 1.02 eV, which makes the least direct gap 3.70 eV, as in HSE06. The band gap in HSE06 is 3.66 eV, and without phonons nothing is absorbed between the two.", "The transition across r²SCAN+rVV10's least direct gap, at the zone-boundary point k = (0.5, 0, −0.5), is forbidden or nearly so: its Kane energy 2|p|²/m is under 0.01 eV. The first transition at that point whose mean Kane energy is 1 eV or more lies 0.52 eV higher.", "Some polarisation reaches 1 per μm at 3.76 eV, and at 3.86 eV all of them do, a spread of 0.10 eV. The first polarisation lies at 40° from c and the last at 36° from b, 76° apart.", "Up to 11 eV, the mean ε₂, smoothed by 0.1 eV, has peaks of 4.9 at 4.6 eV, 3.6 at 6.2 eV, 1.6 at 8.4 eV and 1.6 at 9.2 eV.", "The remaining notes are on the crystal's structure and ground state.", "The crystal's relaxation moved far from the starting structure.", "Its cell's b ends 10% shorter than in the measured structure from which it began. The calculation leaves out thermal and zero-point expansion."]}, "run_times": {"this_property": ["HSE06 single point with band energies (46 atoms, 24 k-points, bands at 5 k-points): 20 s on 32 vCPUs (AMD EPYC).", "r²SCAN+rVV10 single point with independent-particle optics (46 atoms, 40 k-points, 20-point k-mesh for the optics, 188 bands, k·p interpolation between the k-points): 47 s on 16 vCPUs (Intel Xeon).", "r²SCAN+rVV10 single point with independent-particle optics (46 atoms, 40 k-points, 1 k-point for the optics, 65 empty bands): 19 s on 16 vCPUs (AMD EPYC).", "Together these used 28 vCPU-minutes."]}}